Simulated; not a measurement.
{"formula": "Sr4Ta2O9", "space_group": "P6_3/m", "property": "band gap", "method": {"name": "HSE06, without phonons or spin–orbit coupling, but for the values that name the coupling", "program": "dft"}, "notes": ["The change that spin–orbit coupling makes to the gap is from HSE06 made self-consistent with it."], "structure": {"cell": {"a": 5.885, "c": 15.69}, "sites": [["Sr", "2a", 0, 0, 0.25], ["Sr", "2b", 0, 0, 0], ["Sr", "4f", "1/3", "2/3", 0.1375], ["Ta", "4f", "1/3", "2/3", 0.6548], ["O", "6h", 0.4495, 0.04, 0.25], ["O", "12i", 0.0823, 0.3506, 0.6029]], "relaxed_in": "r²SCAN", "starting_structure": "a calculated one from the Alexandria database"}, "values": {"band_gap_eV": 5.9, "gap_type": "indirect", "valence_top_at": "M", "conduction_bottom_at": "Γ", "least_direct_gap_eV": 5.99, "least_direct_gap_at": "Γ", "band_gap_with_spin_orbit_eV": 5.89, "least_direct_gap_with_spin_orbit_eV": 5.97}, "measured": ["Measured on Sr4Ta2O9 (cubic): band gap 4.81 eV (powder)."], "ground_state": {"method": "r²SCAN", "program": "dft", "energy_above_hull_meV_per_atom": 7, "band_gap_eV": 4.88, "band_gap_with_spin_orbit_eV": 4.85, "magnetic_order": "none"}, "notes_on_the_results": {"notes": ["The remaining notes are on the crystal's structure and ground state.", "The crystal lies 7 meV per atom above another structure of this formula, one from Alexandria in space group P2_1/c."], "on_the_method": {"known_error": "In our tests on 35 oxides of early transition metals to which it gave over 4 eV, HSE06's gap was always wider than the measured one, mostly an edge of absorption, by 1.0 eV on average."}}, "run_times": {"this_property": ["HSE06 single point with band energies, 2 runs (30 atoms): 33 s (18 k-points, bands at 1 k-point) and 47 s (32 k-points, bands at 2 k-points) on 16 vCPUs (AMD EPYC).", "HSE06+SOC single point with band energies (30 atoms, 18 k-points, bands at 1 k-point): 4.5 min on 16 vCPUs (AMD EPYC).", "Together these used 93 vCPU-minutes."]}}